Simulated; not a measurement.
{"reaction": "[Hf(OH)₂(H₂O)₆]²⁺ + C₆H₅NO₂ ⇌ [Hf(C₆H₄NO₂)(OH)(H₂O)₅]²⁺ + 2 H₂O", "what": "Exchange of hydroxide, oxide or water for C₆H₅NO₂, to give Hf(IV) with 1 × picolinate, at a net charge of +2", "ligand": {"name": "picolinate", "as_a_neutral_molecule": "C₆H₅NO₂", "SMILES_without_its_movable_protons,_and_with_its_donors_numbered": "[n:1]1ccccc1C([O-:2])=[O:3]"}, "about": "An equilibrium in water at 25 °C and infinite dilution, of the sort that decides what wet etches, cleans and polishes dissolve and keep in solution. A complex here has one central atom, and is given in its lowest form found, with whatever number of bound waters that has. Ions and ligands are crossed to fill series, so many of these species would really precipitate, polymerise or react further, or form too slowly to be seen, and none of that is considered.", "series": ["Exchange of hydroxide, oxide or water for C₆H₅NO₂, to give M(IV) with 1 × picolinate, at a net charge of +2", "Exchange of hydroxide, oxide or water for L, with a charge of 0, to give Hf(IV) with 1 × L, at a net charge of +2", "Exchange of hydroxide, oxide or water for C₆H₅NO₂, to give Hf(IV) with n × picolinate, at a net charge of +2", "Exchange of hydroxide, oxide or water for C₆H₅NO₂, to give Hf(IV) with 1 × picolinate, at a net charge of q"], "method": {"solvent": "There are two models of the water, both inside a continuum. The fuller one gives each solute 12 explicit outer waters, beyond any that are bound to its centre. The other has no outer waters. The continuum has no hydrogen bonds, and hydrates small or highly charged ions too weakly, so without outer waters a reaction that neutralises charge is often too favourable by many powers of ten.", "structures": "The learned potential OrbMol-v2, with a cheap continuum and corrections from DFT, searched the number of bound waters, the donors, the protons' places, the shape and the conformation. The lowest forms were then relaxed in B3LYP-D4 by PySCF, in C-PCM water with SMD's radii, with def2-SVP on H to F, def2-TZVP on heavier atoms (less the main groups' f functions), and diffuse functions on N, chalcogens and halogens. They were ranked by their free energy in ωB97M-V, the main method, less 8 kJ/mol for each bound water, which is our estimate of its gain from outer waters. The lowest was given outer waters, as were any close second and any likely form with one or two more bound waters, which may last only among outer ones. The lowest of those was then taken, by that method and the potential's vibrations, or by DFT's own where those were in doubt. It's used in every method. The model with no outer waters uses the form from which that cluster was begun, which needn't be its own lowest. Except under its clusters, a species is described below as it is with no outer waters.", "outer_waters": "The learned potential searched about 250 arrangements of the outer waters on that form, and B3LYP-D4 relaxed the whole of the likeliest cluster in which the solute keeps its protons and ligands. Its vibrations are from one-sided differences of DFT's forces, less the potential's estimate of their anharmonic error. A solute X has the chemical potential of X(H₂O)₁₂, less that of (H₂O)₁₂ at a twelfth of the liquid's concentration. One minimum so stands for the liquid's many arrangements. Bound waters may come off as it relaxes, which leaves more than 12 outer ones, and those further ones are subtracted at water's own chemical potential. The solute's conformation isn't searched again among the waters, so it may keep an inner hydrogen bond that they would really open. A free ligand, or an ion with only water's ligands, usually has the mean of two or three independent searches. Any CCSD(T) value with outer waters is ωB97M-V's, plus what CCSD(T) changes in the reaction without them, in which each proton is for this counted as H₃O⁺ less H₂O. There is none if a species has another form among the waters.", "free_energies": "All methods share the terms for nuclear motion: a rigid rotor with B3LYP-D4's unscaled harmonic vibrations, from differences of its forces, with Grimme's free-rotor entropy for modes under about 100 cm⁻¹. Small imaginary wavenumbers, which waters' nearly free turns often give, count as real. The terms include the spin's multiplicity and the symmetry number, which for a complex and its clusters is that of its donors on the nearest ideal polyhedron, halved if it's chiral and its ligand isn't. A linear complex has the whole molecule's, if that is larger. Other forms, conformers and orbital degeneracy aren't counted. Solutes are at 1 mol/L, and water is the pure liquid.", "stand_ins": "So it searched again, with a closed-shell element standing in for the centre, for the outer waters of [Hf(OH)₂(H₂O)₆]²⁺, and for the outer waters of [Hf(C₆H₄NO₂)(OH)(H₂O)₅]²⁺. DFT relaxed both results with the real element, and the second was taken if it was clearly lower or a new form.", "energies": "Final energies are single points by PySCF, in the def2-TZVPD basis with density fitting, in SMD's continuum of water at 25 °C, with SMD18's radii for Br and I and at least 2 Å for each metal. Elements past Kr have def2's scalar-relativistic core potentials, and there is no other relativity, no spin–orbit coupling and no counterpoise correction. The second continuum is C-PCM, with 1.2 times the van der Waals radii (1.32 Å for H, and at least 2.4 Å for metals) and no surface tensions. The values in a vacuum are on the same structures. There most ions with two or more negative charges don't bind their last electrons, which only the basis holds in.", "water": "With outer waters, a water molecule's chemical potential is the step from (H₂O)₁₂ to (H₂O)₁₃, by the means of about 16 searches of each. Without them, it's that of one molecule in the continuum, at 55.34 mol/L.", "properties": "Charges, spins and Wiberg's bond orders are of ωB97M-V's orbitals in SMD, in intrinsic atomic orbitals that are built on the free atoms' Hartree–Fock orbitals. The frontier levels are that calculation's too, where the lowest empty one is often a diffuse state, and the dipole is about the centre of mass.", "tests": "Of 464 species that were searched again with twice the starts, 13 came out over 14 kJ/mol lower with outer waters, which is 2.5 powers of ten in a constant, and 13 as much higher. The largest fall was 25 kJ/mol. Of 925 searches of outer waters on ions that had several, 1 ended over 25 kJ/mol above their middle one, or the lower of two. Such a stray is left out, but wouldn't be noticed in a complex with a ligand, which nearly always has only one. In 189 reactions with no outer waters, ωB97M-V/def2-QZVPPD was 2.9 kJ/mol from the main method on average (4.2% of their free energies' mean size). In 189 reactions with no outer waters, ωB97M-V by Psi4 was 0.9 kJ/mol from the main method on average (1.3% of their free energies' mean size).", "runs": "The runs below include those on rival forms, whose warnings needn't apply to the forms that are used."}, "results": [{"model": "with 12 outer waters", "equation": "[Hf(OH)₂(H₂O)₆]²⁺ + C₆H₅NO₂ ⇌ [Hf(C₆H₄NO₂)(OH)(H₂O)₅]²⁺ + 2 H₂O", "known_error": "We found too few measured constants of this sort to check it. As a rough guide, this is the check of our binding constants. Against 553 binding constants that were measured, or follow from measured constants, ωB97M-V's values with 12 outer waters were 2.5 powers of ten off on average (50% of their mean size), with a mean error of +1.8.", "scatter": "Independent searches of one solute's outer waters scatter by about 6 kJ/mol, which here is a standard deviation of about 1.4 in the value.", "log₁₀ K of exchange": {"ωB97M-V": 6.8, "PBE0-D3(BJ)": 7.7, "r²SCAN-D4": 5.2}, "agreement": "The 3 methods agree in sign, and span 2.5, or 37% of ωB97M-V's value. They share the structures and the model of the water, whose errors aren't in that spread."}, {"model": "with no outer waters", "equation": "[Hf(OH)₂(H₂O)₆]²⁺ + C₆H₅NO₂ ⇌ [Hf(C₆H₄NO₂)(OH)(H₂O)₅]²⁺ + 2 H₂O", "known_error": "We found too few measured constants of this sort to check it. As a rough guide, this is the check of our binding constants. Against 553 binding constants that were measured, or follow from measured constants, ωB97M-V's values with no outer waters were 9.3 powers of ten off on average (185% of their mean size), with a mean error of +9.3.", "log₁₀ K of exchange": {"ωB97M-V": 7.5, "PBE0-D3(BJ)": 7.5, "r²SCAN-D4": 5.8, "LC-ωPBE-D3(BJ)": 8.1}, "agreement": "The 4 methods agree in sign, and span 2.3, or 31% of ωB97M-V's value. They share the structures and the model of the water, whose errors aren't in that spread.", "in_another_continuum": {"ωB97M-V in C-PCM": 9.2}}], "free_energy's_parts_kJ_per_mol": {"ωB97M-V energy in a vacuum": -115.4, "ωB97M-V SMD solvation": 88.1, "B3LYP-D4 nuclear motion, with spin and symmetry": -15.4, "total with no outer waters": -42.6, "ωB97M-V change to the model with outer waters": 4.0, "total with 12 outer waters": -38.6}, "species": [{"species": "[Hf(OH)₂(H₂O)₆]²⁺", "spin": "singlet", "coordination_number": 8, "shape": "dodecahedral", "bonds_to_the_centre": [{"donor": "OH", "B3LYP-D4_lengths_Å": [2.014, 2.015], "ωB97M-V_bond_orders": [0.83, 0.83]}, {"donor": "H₂O", "B3LYP-D4_lengths_Å": [2.299, 2.301, 2.313, 2.314, 2.368, 2.37], "ωB97M-V_bond_orders": [0.34, 0.34, 0.34, 0.34, 0.3, 0.3]}], "ωB97M-V_charges_e": {"Hf": 1.75, "H₂O, on average": 0.2, "OH, on average": -0.47}, "most_positive_proton": {"on": "O", "ωB97M-V_charge_e": 0.444, "B3LYP-D4_bond_length_Å": 0.971}, "ωB97M-V_levels_eV": {"highest filled": -10.858, "lowest empty": 0.367}, "ωB97M-V_dipole_D": 13.22, "ωB97M-V_SMD_solvation_energy_kJ_per_mol": -984.5, "B3LYP-D4_zero_point_energy_kJ_per_mol": 460.3, "symmetry_number": 1.0, "searched": {"relaxations by the learned potential": 264, "constitutions ranked by DFT": 10, "forms that DFT began to relax": 6}, "other_forms": [{"form": "[Hf(OH)₂(H₂O)₅]²⁺", "spin": "singlet", "shape": "pentagonal bipyramidal", "donors": {"H₂O": 5, "OH": 2}, "free_energy_above_it_with_no_outer_waters_kJ_per_mol": {"ωB97M-V": -10.1, "PBE0-D3(BJ)": -17.0, "r²SCAN-D4": -9.5, "LC-ωPBE-D3(BJ)": -16.7}}, {"form": "[Hf(OH)₂(H₂O)₄]²⁺", "spin": "singlet", "shape": "octahedral", "donors": {"OH": 2, "H₂O": 4}, "free_energy_above_it_with_no_outer_waters_kJ_per_mol": {"ωB97M-V": -8.2, "PBE0-D3(BJ)": -18.9, "r²SCAN-D4": -3.6, "LC-ωPBE-D3(BJ)": -21.2}}], "forms_compared_with_outer_waters": {"about": "Each is from its own search, and as DFT left it. Their free energies are by ωB97M-V and the learned potential's vibrations, and are unsure by about 10 kJ/mol. ", "forms": [{"form": "[Hf(OH)₂(H₂O)₆]²⁺", "spin": "singlet", "shape": "dodecahedral", "donors": {"H₂O": 6, "OH": 2}, "free_energy_kJ_per_mol": 0}, {"form": "[Hf(OH)₂(H₂O)₅]²⁺", "spin": "singlet", "shape": "capped trigonal prismatic", "donors": {"H₂O": 5, "OH": 2}, "free_energy_kJ_per_mol": 2}]}, "its_clusters_with_outer_waters": [{"hydrogen_bonds_given_to_the_outer_waters": 8, "hydrogen_bonds_taken_from_them": 2, "ωB97M-V_charge_on_them_e": 0.48, "B3LYP-D4_bonds_to_the_centre_Å": {"OH": [2.056, 2.064], "H₂O": [2.227, 2.276, 2.305, 2.316, 2.347, 2.364]}, "ωB97M-V_chemical_potential_less_that_with_no_outer_waters_kJ_per_mol": -42.9}, {"hydrogen_bonds_given_to_the_outer_waters": 10, "hydrogen_bonds_taken_from_them": 3, "ωB97M-V_charge_on_them_e": 0.54, "B3LYP-D4_bonds_to_the_centre_Å": {"OH": [2.065, 2.069], "H₂O": [2.242, 2.246, 2.3, 2.319, 2.34, 2.371]}, "ωB97M-V_chemical_potential_less_that_with_no_outer_waters_kJ_per_mol": -46.0}]}, {"species": "C₆H₅NO₂", "spin": "singlet", "the_ligands'_movable_protons_are_on": {"ring N": 1}, "most_positive_proton": {"on": "N", "ωB97M-V_charge_e": 0.381, "B3LYP-D4_bond_length_Å": 1.028}, "ωB97M-V_most_negative_donor's_charge_e": -0.73, "ωB97M-V_levels_eV": {"highest filled": -10.221, "lowest empty": -0.222}, "ωB97M-V_dipole_D": 16.2, "ωB97M-V_SMD_solvation_energy_kJ_per_mol": -129.1, "B3LYP-D4_zero_point_energy_kJ_per_mol": 273.9, "symmetry_number": 1, "searched": {"relaxations by the learned potential": 352, "constitutions ranked by DFT": 4, "forms that DFT began to relax": 4}, "its_clusters_with_outer_waters": [{"hydrogen_bonds_given_to_the_outer_waters": 1, "hydrogen_bonds_taken_from_them": 3, "ωB97M-V_charge_on_them_e": -0.12, "ωB97M-V_chemical_potential_less_that_with_no_outer_waters_kJ_per_mol": 2.3}, {"hydrogen_bonds_given_to_the_outer_waters": 1, "hydrogen_bonds_taken_from_them": 4, "ωB97M-V_charge_on_them_e": -0.17, "ωB97M-V_chemical_potential_less_that_with_no_outer_waters_kJ_per_mol": 5.0}, {"hydrogen_bonds_given_to_the_outer_waters": 1, "hydrogen_bonds_taken_from_them": 3, "ωB97M-V_charge_on_them_e": -0.11, "ωB97M-V_chemical_potential_less_that_with_no_outer_waters_kJ_per_mol": -0.5}]}, {"species": "[Hf(C₆H₄NO₂)(OH)(H₂O)₅]²⁺", "spin": "singlet", "coordination_number": 8, "shape": "dodecahedral", "bonds_to_the_centre": [{"donor": "carboxyl O of C₆H₄NO₂", "B3LYP-D4_lengths_Å": [2.114], "ωB97M-V_bond_orders": [0.56]}, {"donor": "ring N of C₆H₄NO₂", "B3LYP-D4_lengths_Å": [2.414], "ωB97M-V_bond_orders": [0.36]}, {"donor": "OH", "B3LYP-D4_lengths_Å": [1.989], "ωB97M-V_bond_orders": [0.9]}, {"donor": "H₂O", "B3LYP-D4_lengths_Å": [2.275, 2.284, 2.291, 2.303, 2.347], "ωB97M-V_bond_orders": [0.36, 0.37, 0.35, 0.35, 0.31]}], "ωB97M-V_charges_e": {"Hf": 1.75, "C₆H₄NO₂": -0.39, "H₂O, on average": 0.21, "OH": -0.43}, "most_positive_proton": {"on": "O", "ωB97M-V_charge_e": 0.447, "B3LYP-D4_bond_length_Å": 0.972}, "ωB97M-V_levels_eV": {"highest filled": -10.143, "lowest empty": -0.065}, "ωB97M-V_dipole_D": 21.56, "ωB97M-V_SMD_solvation_energy_kJ_per_mol": -963.9, "B3LYP-D4_zero_point_energy_kJ_per_mol": 606.6, "symmetry_number": 0.5, "searched": {"relaxations by the learned potential": 220, "constitutions ranked by DFT": 32, "forms that DFT began to relax": 9}, "other_forms": [{"form": "[Hf(C₆H₄NO₂)(OH)(H₂O)₄]²⁺", "spin": "singlet", "shape": "pentagonal bipyramidal", "donors": {"ring N of C₆H₄NO₂": 1, "carboxyl O of C₆H₄NO₂": 1, "H₂O": 4, "OH": 1}, "free_energy_above_it_with_no_outer_waters_kJ_per_mol": {"ωB97M-V": -1.6, "PBE0-D3(BJ)": -8.4, "r²SCAN-D4": -1.3, "LC-ωPBE-D3(BJ)": -8.2}}, {"form": "[Hf(C₆H₅NO₂)(OH)₂(H₂O)₃]²⁺", "spin": "singlet", "shape": "octahedral", "donors": {"carboxyl O of C₆H₅NO₂": 1, "H₂O": 3, "OH": 2}, "the_ligands'_movable_protons_are_on": {"ring N": 1}, "free_energy_above_it_with_no_outer_waters_kJ_per_mol": {"ωB97M-V": 5.6, "PBE0-D3(BJ)": -8.7, "r²SCAN-D4": -2.7, "LC-ωPBE-D3(BJ)": -3.9}}], "B3LYP-D4_harmonic_wavenumbers_cm⁻¹": "11 43 62 90 111 126 130 140 146 150 163 174 183 190 203 212 214 233 238 239 248 260 262 285 287 297 304 313 327 330 366 380 427 436 445 450 464 521 551 592 602 629 643 646 654 706 709 721 783 848 872 938 1017 1042 1052 1070 1111 1153 1197 1298 1330 1377 1473 1507 1562 1576 1580 1588 1628 1633 1658 1694 3208 3222 3231 3247 3735 3736 3738 3739 3742 3813 3814 3817 3821 3823 3834", "B3LYP-D4_atoms_Å": "Hf 0.000 0.000 0.000; N 0.334 -1.851 1.513; C 1.253 -2.820 1.408; C 1.390 -3.821 2.372; C 0.546 -3.816 3.481; C -0.411 -2.805 3.592; C -0.481 -1.844 2.588; C -1.465 -0.710 2.623; O -1.349 0.111 1.624; O -2.291 -0.588 3.523; H 1.893 -2.794 0.527; H 2.154 -4.589 2.241; H 0.631 -4.586 4.251; H -1.095 -2.749 4.439; O -1.156 -1.797 -0.827; O -2.072 0.639 -0.898; O 1.479 -1.301 -1.138; O 0.355 0.951 -2.046; O 1.760 0.513 0.772; O -0.229 2.251 0.433; H -0.792 -2.685 -0.973; H -1.819 -1.631 -1.517; H -2.765 0.764 -0.228; H -2.171 1.367 -1.533; H 2.395 -0.987 -1.218; H 1.246 -1.743 -1.971; H 0.061 1.862 -2.213; H 1.230 0.861 -2.458; H 1.923 1.345 1.236; H -1.099 2.663 0.298; H 0.421 2.843 0.018", "forms_compared_with_outer_waters": {"about": "Each is from its own search, and as DFT left it. Their free energies are by ωB97M-V and the learned potential's vibrations, and are unsure by about 10 kJ/mol. ", "forms": [{"form": "[Hf(C₆H₄NO₂)(OH)(H₂O)₅]²⁺", "spin": "singlet", "shape": "dodecahedral", "donors": {"ring N of C₆H₄NO₂": 1, "carboxyl O of C₆H₄NO₂": 1, "H₂O": 5, "OH": 1}, "free_energy_kJ_per_mol": 0}, {"form": "[Hf(C₆H₄NO₂)(OH)(H₂O)₄]²⁺", "spin": "singlet", "shape": "pentagonal bipyramidal", "donors": {"ring N of C₆H₄NO₂": 1, "carboxyl O of C₆H₄NO₂": 1, "H₂O": 4, "OH": 1}, "free_energy_kJ_per_mol": 9}]}, "its_clusters_with_outer_waters": [{"hydrogen_bonds_given_to_the_outer_waters": 9, "hydrogen_bonds_taken_from_them": 3, "ωB97M-V_charge_on_them_e": 0.58, "B3LYP-D4_bonds_to_the_centre_Å": {"carboxyl O of C₆H₄NO₂": [2.145], "ring N of C₆H₄NO₂": [2.457], "OH": [2.055], "H₂O": [2.221, 2.234, 2.264, 2.282, 2.3]}, "ωB97M-V_chemical_potential_less_that_with_no_outer_waters_kJ_per_mol": -56.3}], "the_first_cluster's_B3LYP-D4_atoms_Å": "Hf 0.000 0.000 0.000; N 0.723 -2.038 1.164; C 1.331 -3.100 0.622; C 1.727 -4.201 1.385; C 1.481 -4.201 2.757; C 0.849 -3.092 3.324; C 0.493 -2.035 2.491; C -0.170 -0.791 3.004; O -0.379 0.109 2.108; O -0.478 -0.668 4.196; H 1.501 -3.066 -0.452; H 2.219 -5.043 0.896; H 1.777 -5.049 3.379; H 0.636 -3.034 4.391; O -1.615 -1.512 -0.197; O -2.007 1.037 0.148; O 0.680 -1.332 -1.660; O -0.378 1.116 -1.955; O 2.045 0.196 0.025; O 0.445 2.190 0.548; H -1.477 -2.460 -0.469; H -2.498 -1.247 -0.579; H -2.609 0.960 0.943; H -2.180 1.891 -0.313; H 1.566 -1.174 -2.061; H 0.097 -1.763 -2.339; H -0.836 1.992 -1.857; H 0.432 1.276 -2.518; H 2.427 0.951 0.493; H -0.321 2.758 0.719; H 1.037 2.693 -0.096; O -1.935 3.226 -1.412; H -2.642 3.509 -2.011; H -1.612 4.041 -0.938; O 3.173 -0.444 -2.254; H 4.025 -0.903 -2.258; H 2.974 -0.179 -1.310; O -0.942 -2.495 -3.456; H -0.548 -2.751 -4.303; H -1.524 -1.717 -3.639; O 1.852 1.667 -3.298; H 1.856 1.808 -4.257; H 2.472 0.919 -3.115; O 1.277 6.065 -1.481; H 1.099 6.380 -2.382; H 1.872 6.728 -1.095; O -1.024 5.377 -0.091; H -0.192 5.666 -0.533; H -0.763 5.155 0.816; O -3.933 -1.003 -1.425; H -3.517 -0.627 -2.236; H -4.443 -0.275 -1.038; O 2.069 3.410 -1.115; H 2.032 2.922 -1.965; H 1.816 4.337 -1.318; O -1.389 -3.987 -1.188; H -1.307 -3.630 -2.101; H -2.244 -4.442 -1.165; O -2.341 -0.173 -3.492; H -1.646 0.341 -3.021; H -2.575 0.344 -4.278; O -3.634 0.771 2.211; H -3.213 1.011 3.077; H -4.433 1.317 2.153; O -2.375 1.283 4.582; H -1.953 2.155 4.598; H -1.629 0.639 4.491"}], "run_times": ["a search by a learned potential (OrbMol-v2, with a cheap continuum), with single points by B3LYP-D4 in C-PCM water in PySCF, 3 runs (3 to 23 atoms): 18 to 233 s each on 8 vCPUs (AMD EPYC).", "relaxation of the likeliest forms by B3LYP-D4 in C-PCM water, in PySCF (23 atoms): 755 s on 8 vCPUs (AMD EPYC).", "a search by a learned potential (OrbMol-v2, with a cheap continuum), with single points and forces by B3LYP-D4 in C-PCM water in PySCF, 2 runs (14 to 26 atoms): 185 to 287 s each on 8 vCPUs (AMD EPYC).", "relaxation of the likeliest forms by B3LYP-D4 in C-PCM water, in PySCF, 3 runs (3 to 14 atoms): 17 to 112 s each on 4 vCPUs (AMD EPYC).", "vibrations by B3LYP-D4 in C-PCM water, in PySCF, 2 runs (3 to 14 atoms): 5 to 304 s each on 4 vCPUs (AMD EPYC, Intel Xeon).", "def2-TZVPD single points in PySCF, in four functionals in SMD water, and in ωB97M-V also in C-PCM and a vacuum, 6 runs (3 to 23 atoms): 11 to 633 s each on 4 vCPUs (AMD EPYC).", "vibrations by B3LYP-D4 in C-PCM water, in PySCF, 6 runs (17 to 31 atoms): 295 to 2,050 s each on 16 vCPUs (AMD EPYC, Intel Xeon).", "a search of outer waters by a learned potential (OrbMol-v2, with a cheap continuum), 9 runs (50 to 67 atoms): 617 to 2,026 s each on 32 vCPUs (AMD EPYC, Intel Xeon).", "relaxation with outer waters by B3LYP-D4 in C-PCM water, in PySCF, 11 runs (50 to 59 atoms): 646 to 1,274 s each on 16 vCPUs (AMD EPYC, Intel Xeon).", "a search of outer waters by a learned potential (OrbMol-v2, with a cheap continuum), with a closed-shell stand-in for the centre, 6 runs (56 to 67 atoms): 1,150 to 2,432 s each on 32 vCPUs (AMD EPYC, Intel Xeon).", "def2-TZVPD single points in PySCF, in three functionals in SMD water, 5 runs (50 to 56 atoms): 861 to 1,495 s each on 16 vCPUs (AMD EPYC, Intel Xeon).", "def2-TZVPD single points in PySCF, in three functionals in SMD water, 4 runs (59 to 67 atoms): 909 to 2,191 s each on 32 vCPUs (AMD EPYC, Intel Xeon).", "vibrations with outer waters by B3LYP-D4 in C-PCM water, in PySCF, 16 runs (50 to 67 atoms): 1,155 to 7,418 s each on 32 vCPUs (AMD EPYC, Intel Xeon).", "a search by a learned potential (OrbMol-v2, with a cheap continuum), with single points and forces by B3LYP-D4 in C-PCM water in PySCF (34 atoms): 1,386 s on 16 vCPUs (AMD EPYC).", "relaxation of the likeliest forms by B3LYP-D4 in C-PCM water, in PySCF (34 atoms): 1,435 s on 16 vCPUs (AMD EPYC).", "def2-TZVPD single points in PySCF, in four functionals in SMD water, and in ωB97M-V also in C-PCM and a vacuum, 4 runs (28 to 31 atoms): 663 to 1,373 s each on 8 vCPUs (AMD EPYC, Intel Xeon).", "relaxation with outer waters by B3LYP-D4 in C-PCM water, in PySCF, 4 runs (64 to 67 atoms): 1,302 to 2,433 s each on 32 vCPUs (AMD EPYC)."]}